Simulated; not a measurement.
{"formula": "HfNb3Sn2C2", "space_group": "P3m1", "property": "optical response and colour of a metal", "method": {"name": "r²SCAN", "program": "dft", "known_error": "In our tests on 21 metals, its reflectance near 633 nm missed the measured one by 4 percentage points in the median, but by 19 to 28 in copper, TiN and AuAl₂, and in an earlier test by 38 in VN."}, "notes": ["The spectrum is that of independent particles, without local fields or spin–orbit coupling. The free electrons' damping isn't calculated, but taken as 0.1 eV. The transitions between bands are smeared by 0.1 eV, and their lifetimes, which would smooth peaks and dips, are left out.", "A reflectance is a flat surface's at normal incidence, and the colour is that of its mirror reflection in daylight. They and ε are means over polarisations. The film is free-standing and has that mean ε, and the sunlight is AM1.5G. The sphere is far smaller than the wavelength, and a value for a range is a mean over photon energy. The dip is the lowest clear local minimum from 390 to 750 nm, and its place is only rough.", "The lowest plasmon is taken as the first energy at which ε₁ rises through zero with an ε₂ under 2, or under 5 if that zero is sharp. The strongest peak of energy loss can lie far higher. Over 8 eV ε₁ often grazes zero, so the plasmon can be many eV wide, and another zero could have counted. Its energy hasn't been tested against measurement.", "The remaining notes are on the crystal's structure and ground state.", "r²SCAN puts grey tin, the reference for Sn, about 0.1 eV per atom too far below white tin, the metal (against the real difference in Mehl et al., arXiv:2010.07168). So a metal's formation energy can be about 0.1 eV too high for each Sn atom, as our fit to measured intermetallics also finds, with a wide scatter. That changes its energy above the hull only where elemental Sn is a competing phase."], "values": {"unscreened_plasma_energy_of_free_electrons_eV": 4.86, "least_unscreened_plasma_energy_over_polarisations_eV": 2.95, "polarisation_of_plasmon_and_onset": "across c", "lowest_plasmon_eV": 18.16, "interband_onset_eV": null, "reflectance_percent": {"450 nm": 47, "550 nm": 47, "633 nm": 50, "650 nm": 51}, "permittivity_at_633_nm": {"ε1": 0.31, "ε2": 17}, "dip_in_reflectance": {"wavelength_nm": 510, "reflectance_percent": 44}, "interband_ε2": {"0.5 eV": 56, "0.75 eV": 45, "1 eV": 38, "1.25 eV": 26, "1.5 eV": 20, "2 eV": 16, "3 eV": 16, "5 eV": 12}, "colour_CIELAB": {"L*": 74, "a*": 3, "b*": 0, "C*": 3}, "sunlight_absorbed_by_an_opaque_piece_percent": 42, "daylight_through_a_10_nm_film_percent": 29, "width_of_hyperbolic_range_eV": 0.0, "absorption_of_a_small_sphere_in_water_um2_per_um3": {"400 to 700 nm": 15, "700 to 1350 nm": 5.7}, "mean_interband_ε2_from_800_to_2500_nm": 35}, "structure": {"cell": {"a": 3.265, "c": 14.03}, "sites": [["Hf", "1a", 0, 0, 0], ["Nb", "1a", 0, 0, 0.3359], ["Nb", "1b", "1/3", "2/3", 0.4982], ["Nb", "1b", "1/3", "2/3", 0.827], ["Sn", "1a", 0, 0, 0.6629], ["Sn", "1b", "1/3", "2/3", 0.1718], ["C", "1c", "2/3", "1/3", 0.417], ["C", "1c", "2/3", "1/3", 0.9123]], "relaxed_in": "r²SCAN", "starting_structure": "a calculated one from the Open Quantum Materials Database"}, "ground_state": {"method": "r²SCAN", "program": "dft", "energy_above_hull_meV_per_atom": 9, "magnetic_order": "none"}, "notes_on_the_results": {"notes": ["The free electrons' plasma energy is 4.86 eV (5.6 across c and 2.9 along c). The plasmon is given for light polarised across c, where the crystal conducts best. That polarisation's ε₁ first rises through zero at 1.98 eV, but with an ε₂ of 12 that is too damped to count as a plasmon. The lowest zero that is sharp, or has little loss, is the plasmon at 18.16 eV.", "For light polarised across c, the ε₂ of the transitions between bands is already over 1 at 0.3 eV, the lowest energy that is looked at, so no onset is given. A clear window, in which it stays under 1 just above the plasmon, is looked for only where the plasmon lies under 5 eV.", "At 633 nm, by axis, ε is −0.48 + 12i across c and 1.9 + 26i along c. Depending on the polarisation, it reflects 46% across c and 57% along c, a contrast of 11 points.", "The absorption of a small sphere of it in water has no strong, clear peak between 0.5 and 5 eV, but rises to 40 μm² per μm³ by 5 eV. The sphere's plasmon needs ε₁ near −3.5 and a small ε₂.", "From 1.22 eV to 1.98 eV, ε₁ is negative for one polarisation and positive for another, and that is the widest of several such stretches. But to count as hyperbolic it has to be larger in size than ε₂ in both, and no such range is 0.05 eV wide. Within that stretch it comes nearest at 1.72 eV, where ε is −5.4 + 14i across c and 6.0 + 24i along c."]}, "run_times": {"this_property": ["r²SCAN single point with independent-particle optics (8 atoms, 441 k-points, 112 bands, k·p interpolation between the k-points): 80 s on 4 vCPUs (AMD EPYC)."]}}